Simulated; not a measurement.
{"formula": "BaTe2", "space_group": "I4/mcm", "property": "point defect", "of": {"defect": "I on Te's site"}, "method": {"name": "r²SCAN+rVV10 supercell at one k-point, searched from several starting structures in PBEsol, corrected for its size, and set against HSE06's band edges", "program": "VASP 6.6.1, with our DFT code for the band edges and the permittivity, and pydefect 0.10.1 for the correction", "known_error": "Twenty donors' levels were 0.15 eV from measured ones on average, but the seven deeper than 0.1 eV were 0.4 off and the worst 1.4; formation energies were 0.5 eV off for Schottky and Frenkel pairs, nearly all in halides, and a like calculation of neutral oxygen vacancies was 0.8 eV off."}, "notes": ["Charges from +1 to −1 were calculated, in a supercell of 48 atoms whose images lie 13.5 Å apart. There, at one mean-value k-point, away from Γ, VASP relaxed ten defect structures with PBEsol, and then, with r²SCAN+rVV10, the best at each charge that the defect held. A relaxation stops, often at its first step in the second functional, once it is predicted to gain under 4 meV more in the first or 8 meV in the second, and that gain is counted. One that runs out of steps may have up to 50 meV left. The size correction (after Kumagai and Oba) uses a static permittivity of 9.6 to 11.8 by axis.", "I₂ is taken as no richer than at 1000 K and 1 bar, and all else is at 0 K.", "The remaining notes are on the crystal's structure and ground state.", "Without spin–orbit coupling, a narrow gap in r²SCAN+rVV10 of a compound of Sb, Te, Hg or Tl can be too wide as well as too narrow."], "caution": "Some of these results are doubtful; see the notes after them.", "values": {"host_band_gap_eV": 1.12, "stable_charges": [1, 0, -1], "transition_levels": [{"charges": "+1/0", "above_valence_band_eV": 0.15, "below_conduction_band_eV": 0.97}, {"charges": "0/-1", "above_valence_band_eV": 0.57, "below_conduction_band_eV": 0.55}], "formation_energy_with_fermi_level_at_valence_band_top_eV": {"+1": 1.08, "0": 1.23, "-1": 1.8}, "formation_energy_with_fermi_level_in_mid_gap_eV": 1.23, "growth_for_these_energies": {"favours_the_defect": "most", "chemical_potentials_from_elements_at_0_K_eV": {"I": -1.09, "Te": -0.04}, "in_equilibrium_with": ["solid BaTeI from our own calculations"]}, "unpaired_electrons": {"+1": 0, "0": 1, "-1": 0}, "capture_of_a_carrier": {"charge_before": -1, "captures": "hole", "zero_phonon_line_eV": 0.57, "relaxation_energy_eV": 0.42, "mean_phonon_energy_meV": 11, "huang_rhys_factor": 38.4, "classical_barrier_to_nonradiative_capture_eV": 0.01, "emission_peak_if_radiative_eV": null, "emission_width_at_300_K_eV": null}}, "structure": {"cell": {"a": 7.204, "c": 8.925}, "sites": [["Ba", "4a", 0, 0, 0.25], ["Te", "8h", 0.1368, 0.6368, 0]], "relaxed_in": "r²SCAN+rVV10", "starting_structure": "a calculated one from the Materials Project"}, "ground_state": {"method": "r²SCAN+rVV10", "program": "our DFT code", "energy_above_hull_meV_per_atom": 0, "magnetic_order": "none"}, "notes_on_the_results": {"notes": ["Aligned by the mean electrostatic potential, HSE06's valence-band top lies 0.22 eV below r²SCAN+rVV10's, and its conduction-band bottom 0.23 eV above r²SCAN+rVV10's, whose gap is 0.67 eV with the supercell's settings. These values leave out spin–orbit coupling, which narrows the ground state's gap by 0.05 eV. Unless it is said below, a deep level stays put while those edges move, so its depth changes by that edge's shift.", "At a charge of +1, it has 2 Te at 3.24 to 3.80 Å and 4 Ba at 3.61 to 3.66 Å, where Te had 2 Te at 2.79 to 3.95 Å and 4 Ba at 3.58 Å. At a charge of 0, with one unpaired electron and 58% of the atoms' spin on one Te, it has 5 Te at 3.28 to 3.97 Å and 4 Ba at 3.55 Å, where Te had 5 Te at 2.79 to 3.95 Å and 4 Ba at 3.58 Å. At a charge of −1, it has 4 Ba at 3.42 to 3.50 Å and 5 Te at 3.57 to 4.00 Å, where Te had 3 Te at 2.79 to 3.95 Å and 4 Ba at 3.58 Å, and lies 0.4 Å off the site.", "At a charge of −1 the defect can capture a hole from the valence-band top, which frees 0.57 eV. The atoms then move, by 9.2 amu^½ Å in mass-weighted distance, and give 0.42 eV to phonons, so the emission peaks at 0.15 eV. Of that relaxation, 0.06 eV is the correction for the cell's size, mostly for the ions' polarisation beyond it. The motion and its forces are only those within the cell. By the forces that set off that motion, the phonons' mean energy is 11 meV, and so the Huang–Rhys factor is 38. That makes the band 0.16 eV wide at half its height in the cold, and 0.35 eV at 300 K. The two states' parabolas cross 0.01 eV up, which is the classical barrier to capture without light. Any error in HSE06's gap passes into these energies. Stiff modes rule the phonons' mean energy, so the Huang–Rhys factor is a lower bound. By these energies so much of what the capture frees goes to phonons that it would hardly give light, so its peak and width are only for information. In our tests in GaN, this method's emission peaks were 0.15 to 0.9 eV too low.", "The level (+1/0) lies inside r²SCAN's own valence band, and would leave the gap if it moved with that edge to HSE06's. Only the nearest neighbours are listed, so longer bonds may be left out.", "The remaining notes are on the crystal's structure and ground state.", "Learned potentials relaxed some other structures of this formula and put them higher, and DFT didn't calculate them, so one may still be lower."]}, "run_times": {"this_property": ["Our DFT code, r²SCAN single point, 2 runs (6 atoms): 7 s (75 k-points) and 7 s (192 k-points) on 4 vCPUs (AMD EPYC).", "Our DFT code, r²SCAN single point with band energies, 3 runs (6 atoms, 5×5×5 k-mesh): from 7 s (bands at 11 k-points) to 12 s (bands at 59 k-points) on 4 vCPUs (AMD EPYC), summing to 27 s.", "Our DFT code, HSE06 single point with band energies (6 atoms, 75 k-points, bands at 5 k-points): 80 s on 16 vCPUs (AMD EPYC).", "Our DFT code, r²SCAN DFPT Γ-point phonons, permittivity and Born charges with their ground state (6 atoms, 75 k-points, 7×7×7 k-mesh for the density and further k-points of its own for the field's response): 44 s on 16 vCPUs (AMD EPYC).", "pydefect, finite-size charge corrections, 10 runs: 2 to 3 s each on 4 vCPUs (AMD EPYC), summing to 21 s.", "Its runs, timed or not, include those on the perfect crystal, and any on an element, but not those behind its hull of competing phases."]}}